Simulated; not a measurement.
{"formula": "FeNi5Zn4", "space_group": "P4/mmm", "property": "magnetocrystalline anisotropy and orbital moments", "method": {"name": "r²SCAN with spin–orbit coupling, in the projected form, by second variation, summed by tetrahedra", "program": "dft", "known_error": "On 20 ferromagnetic metals in our tests, given their measured structures and orders, it had the measured easy direction for 16 and the anisotropy constant within a factor of two for 10, but another order can reverse its sign. r²SCAN has no unique form for spins that can tilt. On 60 random magnets with small cells, in the DFT code but with smearing, older PAW data and coarser k-meshes, the spin–orbit part in its multicollinear form, which we trust less, differed from the projected form's by a median of 21%, and had the other sign for 6. In the projected form, second variation came within 10% of self-consistent runs for 56 of the 58 of those that had both."}, "notes": ["These values belong to the calculated collinear order, which may well not be the real one, and another order would have others.", "The anisotropy is for 0 K, and includes the dipolar energy. We haven't tested the orbital moments against measurements.", "An element's sites are numbered as they come in the structure.", "The remaining notes are on the crystal's structure and ground state.", "r²SCAN puts the magnetic metals Cr, Fe and Co too low in energy beside many of their compounds, so one that has been made can seem unstable, most of all where that element is among its competing phases.", "r²SCAN can give a metal moments that are too large, or that the real one lacks, and can choose the wrong order."], "caution": "Some of these results are doubtful; see the notes after them.", "values": {"anisotropy_constant_MJ_per_m3": -0.21, "anisotropy_energy_meV_per_magnetic_atom": -0.05, "easy_plane_at_right_angles_to": "c", "direction_is_clear_of_the_k_point_error": true, "field_that_turns_it_out_of_the_plane_T": 1.3, "spin_magnetisation_T": 0.4, "orbital_moments_μB": {"spins along c": {"Fe": 0.057, "Ni2": 0.045, "Ni3": 0.004}, "spins along a": {"Fe": 0.047, "Ni2": 0.037, "Ni3": 0.004}}}, "structure": {"cell": {"a": 2.68, "c": 16.084}, "sites": [["Fe", "1a", 0, 0, 0], ["Ni", "1d", 0.5, 0.5, 0.5], ["Ni", "2h", 0.5, 0.5, 0.0971], ["Ni", "2h", 0.5, 0.5, 0.3001], ["Zn", "2g", 0, 0, 0.2003], ["Zn", "2g", 0, 0, 0.4002]], "relaxed_in": "r²SCAN", "starting_structure": "a calculated one from the Alexandria database"}, "ground_state": {"method": "r²SCAN", "program": "dft", "energy_above_hull_meV_per_atom": 14, "magnetic_order": "ferromagnetic", "kind_of_order_is_decided_in_this_method": false}, "notes_on_the_results": {"notes": ["Spin–orbit coupling is added to the collinear state by second variation. In r²SCAN the spin moments within atomic spheres are Fe 3.13, Ni2 0.62, Ni3 −0.06 μB. The magnetic atoms are taken to be those of Fe and Ni2.", "The spins lie in the plane at right angles to c. Along c they cost 0.050 meV per magnetic atom more, so K = −0.208 MJ/m³, to within about 0.012 from the k-points and how they are summed.", "In meV per magnetic atom, the energy along a less that along c is made of +0.008 from spin–orbit coupling in second variation with smearing, +0.001 from removing the smearing and −0.059 from the dipolar fields between the atoms (without a sample's shape). Half the change in each element's spin–orbit energy is Fe +0.046, Ni −0.047, Zn +0.007. That splits what two elements cause together equally between them, and would add up to the first part if second order were exact.", "Orbital moments are means over a site's atoms, projected on orthogonalised (Löwdin) atomic orbitals, in second variation, and positive where parallel to the atom's spin.", "As a magnet it has no easy axis, and so no magnetic hardness.", "The elements' parts nearly cancel, so second variation may be far off a self-consistent result.", "The dipolar part is summed over the spin density of the run without spin–orbit coupling. It leaves out each atom's field on itself, taking an atom to be all the points that lie nearest to it.", "In its projected form, r²SCAN sees the spin density only along the direction that is being tested, so a tilt of the spins away from that direction has no exchange field.", "The finest k-mesh has 3,200 points. The directions' energies are summed on it by tetrahedra, which have no smearing but converge more slowly with the k-mesh. The density, the spin and orbital moments and the elements' shares have a Gaussian smearing of 0.1 eV. The PAW data and the cutoff, of 561 eV, are the defaults of the DFT code.", "The remaining notes are on the crystal's structure and ground state.", "The magnetic order is undecided, since the lowest states are too close to rank with confidence."]}, "run_times": {"this_property": ["r²SCAN single point (10 atoms, 400 k-points, spin-polarised): 30 s on 4 vCPUs (Intel Xeon).", "NumPy and SciPy, dipolar sum over the spin density: 6 s on 4 vCPUs (Intel Xeon).", "r²SCAN single point with force-theorem magnetic anisotropy, continued from the converged state (10 atoms, 400 k-points, 3,200-point k-mesh for the non-self-consistent bands, spin-polarised): 3.9 min on 4 vCPUs (Intel Xeon).", "Together these used 18 vCPU-minutes."]}}